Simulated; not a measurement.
{"formula": "NaCaTlSn", "space_group": "F-43m", "property": "Bader charges", "method": {"name": "r²SCAN, with Bader's analysis of the density", "program": "our DFT code", "known_error": "In our tests on over 100 crystals, our DFT code's and VASP's mean charges of an element differed by 0.01 e in the median, and by about 0.3 e at most, in perchlorates, where our DFT code's match a calculation with all the electrons."}, "notes": ["A Bader charge is not an oxidation state: in a salt it's usually smaller, and in an alloy it also counts how the atoms share the space.", "Our own script averages the atoms' charges, and gives any maximum of the density on a bond between two like atoms of a non-metal or metalloid to those atoms.", "The values leave out spin–orbit coupling.", "The remaining notes are on the crystal's structure and ground state.", "With spin–orbit coupling a gap in r²SCAN is usually too narrow, so it needn't be nearer the real one than the gap without."], "caution": "The crystal's structure or ground state is in some doubt; see the notes after the results.", "structure": {"cell": {"a": 7.627}, "sites": [["Na", "4a", 0, 0, 0], ["Ca", "4b", 0.5, 0.5, 0.5], ["Tl", "4c", 0.25, 0.25, 0.25], ["Sn", "4d", 0.75, 0.75, 0.75]], "relaxed_in": "r²SCAN", "starting_structure": "a calculated one from the Alexandria database"}, "values": {"mean_charges_e": {"Na": 0.79, "Ca": 1.33, "Tl": -0.59, "Sn": -1.53}, "mean_basin_volumes_Å3": {"Na": 9.7, "Ca": 15.7, "Tl": 38.0, "Sn": 47.6}}, "ground_state": {"method": "r²SCAN", "program": "our DFT code", "energy_above_hull_meV_per_atom": 30, "magnetic_order": "none"}, "notes_on_the_results": {"notes": ["The remaining notes are on the crystal's structure and ground state.", "In r²SCAN, a gap as narrow as this crystal's is often half the real one, or less.", "Spin–orbit coupling takes the ground state's density of states at the Fermi level from 0.00 to 0.03 per eV per atom."]}, "run_times": {"this_property": ["Our DFT code, r²SCAN single point with Bader charges (4 atoms, 7×7×7 k-mesh): 12 s on 4 vCPUs (Intel Xeon)."]}}